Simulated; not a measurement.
{"property": "capture of carriers at a defect's level", "host": "β-Si₃N₄", "formula": "Si3N4", "space_group": "P6_3/m", "defect": "an interstitial C", "symbol": "C_i", "level": "(0/-1)", "series": ["Capture at the levels of C_i in β-Si₃N₄", "Capture at the (0/-1) level of C_i in β-Si₃N₄, alone and with a neighbouring defect", "Capture at the (0/-1) level of interstitials in β-Si₃N₄", "Capture at the (0/-1) level of interstitial C, in several hosts"], "method": "Every value is calculated by DFT, and not measured, in our plane-wave PAW DFT code. Each is under its method's name: the screened hybrid HSE06; DD-r²SCAN, which is r²SCAN with a share of 1/ε∞ = 0.248 of unscreened exact exchange; the middle-range hybrid HISS; or plain r²SCAN, whose gap is too narrow. The cell has 168 sites, on r²SCAN's lattice, with one mean-value k-point and smooth cutoffs centred on 480 eV (HSE06 and HISS) and 510 eV (DD-r²SCAN and r²SCAN). Each charge's start came from a search of many sites, shapes and spins in r²SCAN and HSE06. HSE06 relaxed those starts. To find two states that a downhill path joins, one charge's structure is then given the other charge and relaxed. Each method relaxed both states at those spins, and followed each along the line through the minima, with closed shells kept unpolarised. Lower electronic states were searched for at both minima's structures, and not at the other points. The points take a looser SCF tolerance than the default, which moved a test's energy by under 0.2 meV. Where the carrier leaves its orbital on the defect, the difference of the two curves is extended as a straight line. Levels have Kumagai and Oba's correction (Phys. Rev. B 89, 195205), and count from that method's own band edges. The ions beyond the cell are added, as a second vibration that a point charge displaces, to the relaxation energies, Huang–Rhys factors, light, barriers and cross-sections. Cross-sections follow Alkauskas, Yan and Van de Walle (Phys. Rev. B 90, 075202), on each method's anharmonic curves. All take HSE06's electron–phonon coupling with the bands within 26 meV of the edge, uncorrected for the cell's charge, and a point charge's Sommerfeld factor at HSE06's harmonic mean mass. That analysis is by our own code. There is no spin–orbit coupling, dispersion term, vibrational entropy or narrowing of the gap by vibrations.", "lab_check": {"result": "This kind missed most of the marks that were set before it was compared with measurements. Only its levels passed. The figures are HSE06's, mostly for Si, Ge and GaN, and no gate oxide or silicon nitride was checked.", "levels": "Passed in HSE06 and DD-r²SCAN, and missed in the other two. 55 of 57 were found, and missed by 0.13 eV on average (10% of the gap), and by up to 0.67. DD-r²SCAN's missed by 0.13, HISS's by 0.18 and r²SCAN's by 0.28. Differences within a host missed by 0.14 eV, which is 90% of their mean size, though those over 0.2 eV had the right sign in 93% of pairs. The only three in oxides (Ga₂O₃ and ZnO) were all about 0.4 eV too shallow (34 to 71% of their depth). HSE06's gaps of GaN and AlN are 8% too narrow, and the other hybrids' 5 to 16% too wide. Oxides' gaps may be further off.", "relaxation_energies": "Missed. 20 were too large by 0.17 eV on average (53% of the measured mean), as an offset and not a factor, and the other hybrids' were larger still. In GaN about 0.07 eV of that comes from how the measured ones are defined. Changes within a host were good to 28%, and those over 0.1 eV had the right sign in 96% of pairs. Ten phonon energies were 37% too low, largely as they leave out the ions beyond the cell.", "light": "Missed. All 16 energies were too low, by 0.45 eV on average (17%; DD-r²SCAN's missed by 12% and HISS's by 11%) and by up to 1.3 in ZnO, though changes over 0.2 eV within a host all had the right sign. Ten widths in GaN were within 11% on average, but their order was unreliable.", "cross_sections": "Missed badly. 30 of 44 got a value. The 16 that release under three times their relaxation energy were off by a median factor of 10, and by up to 10⁵. The other 14 were off by a median factor of about 6,000, and by up to 10¹⁰ or more, nearly all too low, as were all 7 at attractive centres.", "barriers": "Missed. The cross-sections' own had a value for only 11, which missed by 0.02 eV on average, or as much as their size. Of the 16 classical barriers on the curves, 8 were under 0.1 eV, and the rest were 0.12 to 2.3 eV. So a high barrier or a small cross-section here doesn't show that the real capture is slow."}, "known_error": "A random sample, of 69 levels of 25 defects, was repeated in HSE06 in a cell about twice as large, at one k-point. In gaps over 2 eV the levels moved by 0.3% of the gap on average, the relaxation energies by 1.5% of their mean and the barriers by 5% of theirs. In narrower gaps those were 1.3%, 7% and 27%, the last mostly in a few cases. Cross-sections typically moved under twofold, but at worst by over 10⁵ (in Ge). By the later, fuller set of those repeats, about one in nine distances between the minima, and one in seven Huang–Rhys factors, moved by 10% or more. Searching 26 crossings in all coordinates changed their barriers by about 20% of their mean, and lowered 5 by over 0.1 eV. In a small cell, VASP's HSE06 repeated 172 sums of the two relaxation energies to 0.3% of their mean in the wider gaps, and to 0.5% in the narrower. In one more it ended in another electronic state, and was 55% higher. A barrier that rests on an extended curve is rough. Searching 47 defects again, with three times the random moves, found a state that was over 0.1 eV lower at 5 of their 154 stable charges (3%), all in oxides.", "definitions": "Q is the mass-weighted distance along the straight line from the higher charge's minimum (x = 0) to the lower's (x = 1). A charge's relaxation energy is its energy at the other's structure above its own minimum. Its phonon energy is from the cell's curvature along Q about that minimum, and its Huang–Rhys factor counts the phonons in its relaxation. A barrier on the curves is the least classical energy at which the two states meet, with the carrier at its band's edge. Tunnelling or a crossing off the line can make a real activation energy far lower, and a repulsive centre's field adds to it. Marcus's is (released − λ)²/4λ, for the mean relaxation energy λ, where the two are within twofold. A capture is inverted if it releases more than the final charge's relaxation energy. Light's energies are vertical ones, between the level and that band's edge. They're given where they lie in the gap and both charges keep the carrier on the defect, and don't show that it glows. A width is at half height, for a Gaussian. It takes one vibration along the line for all those in the cell, and so is narrower than they would give wherever soft and stiff ones both take part. A cross-section is for direct capture by many phonons alone, into one final structure, and is the coefficient over √(3kT/m), with the density-of-states mass. It leaves out capture through excited or hydrogen-like states, other vibrations, Auger capture and light, so a real one can be far larger. The carrier is taken to be in its band, though many oxides trap holes by themselves. A host's atom between the sites, with an empty site beside it, has sometimes just swung aside by about 1 Å, with its bonds whole. A small v is a vacancy.", "notes_with_values_in_HSE06_unless_they_name_another_method": ["Some of these results are doubtful; see the notes after them."], "band_gap_eV": {"HSE06": 5.77, "DD-r²SCAN": 6.95, "HISS": 6.62, "r²SCAN": 4.99}, "level_above_valence_band_eV": {"HSE06": 2.42, "DD-r²SCAN": 3.1, "HISS": 3.02, "r²SCAN": 1.83}, "distance_between_the_minima_u½Å": {"HSE06": 2.85, "DD-r²SCAN": 2.89, "HISS": 2.88, "r²SCAN": 2.85}, "longest_move_of_an_atom_Å": {"HSE06": 0.37, "DD-r²SCAN": 0.37, "HISS": 0.37, "r²SCAN": 0.37}, "part_of_each_relaxation_energy_from_ions_beyond_the_cell_eV": 0.21, "states": [{"charge": 0, "net_spin_μB": 2, "structure_in_HSE06": "One N lies between the sites, with 1 C at 1.39 Å, 4 Si at 2.35 to 2.62 Å and 6 N at 2.64 to 2.91 Å. One C lies 0.30 Å from a 3-fold site of N, with 1 N at 1.39 Å and 3 Si at 1.86 to 1.87 Å. Those two atoms are 1.39 Å apart.", "relaxation_energy_eV": {"HSE06": 1.51, "DD-r²SCAN": 1.66, "HISS": 1.72, "r²SCAN": 1.39}, "phonon_energy_meV": {"HSE06": 42, "DD-r²SCAN": 44, "HISS": 44, "r²SCAN": 42}, "Huang_Rhys_factor": {"HSE06": 33.0, "DD-r²SCAN": 35.0, "HISS": 36.0, "r²SCAN": 30.0}}, {"charge": -1, "net_spin_μB": 1, "structure_in_HSE06": "One N lies between the sites, with 1 C at 1.47 Å and 1 Si at 1.90 Å. One C lies 0.35 Å from a 3-fold site of N, with 1 N at 1.47 Å and 3 Si at 1.84 to 1.85 Å. Those two atoms are 1.47 Å apart.", "relaxation_energy_eV": {"HSE06": 1.36, "DD-r²SCAN": 1.38, "HISS": 1.39, "r²SCAN": 1.31}, "phonon_energy_meV": {"HSE06": 58, "DD-r²SCAN": 59, "HISS": 60, "r²SCAN": 57}, "Huang_Rhys_factor": {"HSE06": 21.0, "DD-r²SCAN": 22.0, "HISS": 21.0, "r²SCAN": 21.0}}], "electron_capture": {"reaction": "C_i(0) + e⁻ → C_i(-1)", "centre": "neutral", "energy_released_eV": {"HSE06": 3.35, "DD-r²SCAN": 3.86, "HISS": 3.6, "r²SCAN": 3.16}, "barrier_on_the_curves_eV": {"HSE06": "not found, as the level stops moving", "DD-r²SCAN": "not found, as the level stops moving", "HISS": "not found, as the level stops moving", "r²SCAN": "not found, as the level stops moving"}, "Marcus's_barrier_eV": {"HSE06": 0.64, "DD-r²SCAN": 0.89, "HISS": 0.68, "r²SCAN": 0.61}, "emitted_light_eV": {"HSE06": 1.99, "DD-r²SCAN": 2.47, "HISS": 2.21, "r²SCAN": 1.85}, "its_width_at_0_K_eV": {"HSE06": 0.48, "DD-r²SCAN": 0.48, "HISS": 0.48, "r²SCAN": 0.47}, "absorbed_light_that_frees_the_carrier_eV": {"HSE06": 4.85, "DD-r²SCAN": 5.52, "HISS": 5.32, "r²SCAN": 4.55}, "no_cross_section": "The curves give none."}, "hole_capture": {"reaction": "C_i(-1) + h⁺ → C_i(0)", "centre": "attractive", "energy_released_eV": {"HSE06": 2.42, "DD-r²SCAN": 3.1, "HISS": 3.02, "r²SCAN": 1.83}, "barrier_rests_on_an_extended_curve_in": "HSE06 and r²SCAN", "barrier_on_the_curves_eV": {"r²SCAN": 0.05}, "Marcus's_barrier_eV": {"HSE06": 0.17, "DD-r²SCAN": 0.41, "HISS": 0.34, "r²SCAN": 0.04}, "emitted_light_eV": {"HSE06": 0.91, "DD-r²SCAN": 1.43, "HISS": 1.3, "r²SCAN": 0.44}, "its_width_at_0_K_eV": {"HSE06": 0.57, "DD-r²SCAN": 0.59, "HISS": 0.6}, "absorbed_light_that_frees_the_carrier_eV": {"HSE06": 3.78, "DD-r²SCAN": 4.48, "HISS": 4.41, "r²SCAN": 3.14}, "doubts_on_the_cross_section": "An attractive centre often captures much faster through its hydrogen-like states. A value over 4.2e-14 cm² passes what s-wave scattering allows at 300 K, so it only shows that the capture is very fast.", "direct_multiphonon_cross_section_at_300_K_cm²": {"HSE06": 1.2e-15, "DD-r²SCAN": 4e-18, "HISS": 2.6e-17, "r²SCAN": 5.6e-14}, "its_range_among_the_hybrids_in_decades": 2.5, "in_HSE06": {"coupling_eV_per_u½Å": 0.022, "coupling_taken_at": "C_i(0)", "Sommerfeld_factor_at_300_K": 21.0, "coefficient_at_300_K_cm³_per_s": 1.4e-08, "cross_section_cm²": {"150 K": 1.8e-15, "450 K": 1.2e-15}, "its_activation_energy_near_300_K_eV": -0.01}}, "agreement_between_methods": {"the_level_lies": {"in the gap's lower half": "HSE06, DD-r²SCAN, HISS and r²SCAN"}, "the_electron's_capture_is": {"inverted": "HSE06, DD-r²SCAN, HISS and r²SCAN"}, "the_hole's_capture_is": {"inverted": "HSE06, DD-r²SCAN, HISS and r²SCAN"}, "range_of_λ_among_the_hybrids_as_percent_of_its_mean": 8}, "atoms_in_HSE06": {"orbital_that_takes_the_carrier": "By Löwdin's projections at x = 0.5 and one k-point, which can make like atoms differ, it has 64% on N1 (mostly p) and 5% on Si3 (mostly p), and 1% on the half of the atoms that is furthest from the defect.", "bonds_and_near_distances_that_change_most_Å_from_0_to_-1": ["N1–Si4 2.623 → 1.899", "Si4–N4 1.730 → 1.944", "N1–C1 1.394 → 1.465", "Si7–N5 1.733 → 1.771", "Si6–N3 1.723 → 1.689", "Si5–N2 1.723 → 1.689"], "columns": "atom | place at x = 0, in Å from the defect's middle | move to x = 1, in Å | moments at x = 0 and 1, in μB | Bader charges likewise", "nearest_atoms": ["N1 | 0.70 -0.04 0.00 | 0.10 0.36 0.00 | 1.32 0.69 | -0.62 -1.09", "C1 | -0.70 0.04 0.00 | 0.04 0.09 0.00 | 0.17 0.06 | -1.66 -1.90", "Si1 | -1.02 1.06 -1.53 | -0.03 0.01 -0.01 | 0.07 0.04 | 3.12 3.11", "Si2 | -1.02 1.06 1.53 | -0.03 0.01 0.01 | 0.07 0.04 | 3.12 3.11", "Si3 | -0.83 -1.82 0.00 | 0.05 0.11 0.00 | 0.08 0.01 | 3.13 3.11", "Si4 | 1.18 2.54 0.00 | -0.06 -0.35 0.00 | 0.02 0.03 | 3.19 3.17", "N2 | 0.35 2.12 -1.48 | -0.07 0.05 -0.09 | 0.03 0.03 | -2.38 -2.37", "N3 | 0.35 2.12 1.48 | -0.07 0.05 0.08 | 0.03 0.03 | -2.38 -2.37", "Si5 | 1.19 2.56 -2.92 | -0.01 0.01 -0.01 | 0.00 0.00 | 3.19 3.20", "Si6 | 1.19 2.56 2.92 | -0.01 0.01 0.01 | 0.00 0.00 | 3.19 3.20", "N4 | 1.39 4.26 0.00 | -0.02 -0.14 0.00 | 0.00 0.00 | -2.39 -2.34", "Si7 | 2.99 4.91 0.00 | -0.06 -0.09 0.00 | 0.00 0.00 | 3.19 3.17", "N5 | 2.82 6.64 0.00 | -0.03 -0.05 0.00 | 0.00 0.00 | -2.39 -2.39"]}, "curves_in_HSE06": {"columns": "x | Q in u½Å | the cell's energy in eV above its own minimum, of C_i(0) | of C_i(-1). Brackets mark a point that the curve leaves out, as one charge's electrons are changing their state there or before it, and a dash one that wasn't obtained.", "points": ["-1.08 | -3.09 | 2.623 | 4.493", "-0.82 | -2.34 | 1.421 | 3.236", "-0.56 | -1.60 | 0.623 | 2.331", "-0.31 | -0.87 | 0.174 | 1.699", "0.00 | 0.00 | 0.000 | 1.152", "0.25 | 0.71 | 0.097 | 0.787", "0.50 | 1.43 | 0.358 | 0.446", "0.75 | 2.14 | 0.751 | 0.146", "1.00 | 2.85 | 1.301 | 0.000", "1.26 | 3.61 | (2.214) | 0.307", "1.36 | 3.87 | (2.669) | 0.629", "1.49 | 4.26 | – | 1.460", "1.61 | 4.60 | – | 2.677"]}, "host_crystal": {"primitive_cell_Å": ["0.0000 0.0000 -2.9061", "3.8027 -6.5865 0.0000", "-7.6055 0.0000 0.0000"], "supercell_matrix": [[0, 2, 1], [0, 1, -1], [-4, -1, 0]], "nearest_image_Å": 13.2, "means_over_directions_in_r²SCAN": {"optical_permittivity": 4.02, "static_permittivity": 7.75, "mean_longitudinal_optical_phonon_meV": 130}, "masses_of_one_band_and_valley_in_HSE06": {"electron": {"density_of_states": 0.71, "harmonic_mean": 0.47}, "hole": {"density_of_states": 1.0, "harmonic_mean": 0.96}}}, "notes_on_the_results": {"notes_with_values_in_HSE06_unless_they_name_another_method": ["In C_i(-1) the added C has taken a site of N, and the atom between the sites is the N that it ousted.", "In HSE06, DD-r²SCAN, HISS and r²SCAN the level stops moving along the line before it reaches the conduction band. An excited state, which an extended curve may follow, or other motions could still take it there, so this doesn't show that electrons are captured slowly.", "In r²SCAN the curves leave out one or more points at or between the minima, from where the energy or slope breaks from their trend, so barriers beyond that are less sure."]}, "run_times": ["HSE06 relaxation and search for lower electronic states in our DFT code, 3 runs (169 atoms): 16 to 24 s each on one H200.", "HSE06 in our DFT code: both charges' relaxations, the points of both curves, and the searches for lower electronic states (169 atoms): 155 s on one H200.", "HSE06 relaxation of the perfect supercell, and band edges in the primitive cell, in our DFT code (168 atoms): 27 s on one H200.", "HSE06 electron–phonon couplings with the band edges in our DFT code (169 atoms): 102 s on one H200.", "DD-r²SCAN in our DFT code: both charges' relaxations, the points of both curves, and the searches for lower electronic states (169 atoms): 185 s on one H200.", "DD-r²SCAN relaxation of the perfect supercell, and band edges in the primitive cell, in our DFT code (168 atoms): 17 s on one H200.", "HISS in our DFT code: both charges' relaxations, the points of both curves, and the searches for lower electronic states (169 atoms): 204 s on one H200.", "HISS relaxation of the perfect supercell, and band edges in the primitive cell, in our DFT code (168 atoms): 37 s on one H200.", "r²SCAN in our DFT code: both charges' relaxations, the points of both curves, and the searches for lower electronic states (169 atoms): 719 s on 32 vCPUs (AMD EPYC).", "r²SCAN relaxation of the perfect supercell, and band edges in the primitive cell, in our DFT code (168 atoms): 12 s on 32 vCPUs (AMD EPYC)."]}